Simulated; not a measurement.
{"formula": "YScSe3", "space_group": "C2/m", "property": "orbital make-up of the electronic states", "method": {"name": "r²SCAN+rVV10, with Löwdin's projections of the states", "program": "our DFT code", "known_error": "In our tests on 61 crystals, our DFT code and VASP agreed within 0.05 eV on a centre and 1 point on a share nine times in ten, but another choice of orbitals often changes a share by 10 to 60% of itself, and typically moves a centre by 0.1 eV, or by 0.3 for an early metal's d and 0.7 for a metal's p."}, "notes": ["Our DFT code projects the states on free atoms' orbitals, made orthogonal by Löwdin's method, and our own script averages over energy, so counts and shares are approximate.", "A shell's centre is the mean energy of the middle 80% of its filled states, over all its element's atoms, and its marks are the means around their 10% and 90% points. Its count includes its share of the bonds, so a formally empty shell has one too.", "Energies are from the valence-band top, and states are counted down to −17 eV. A shell may have gaps between its marks, so its centre is a mean and needn't be a level. Weight in a distant band can pull a mark far out, and the centre too.", "The shares of the highest filled and the lowest empty state are means over any states that are degenerate with them. Those within 0.3 eV can differ, since a flatter band nearby can outweigh that state.", "The rest of the states lies in shells that aren't named, such as most elements' outer s, or in no orbital, as between the atoms. Most metals' empty p shells aren't projected on, so their neighbours' counts and shares take in part of that weight.", "The d shells of Y and Sc are wide enough to take in part of the neighbours' states, so their weight in the filled states can be too high.", "These states are calculated without spin–orbit coupling, which would split Se 4p."], "caution": "The crystal's structure or ground state is in some doubt; see the notes after the results.", "values": {"filled_shells": {"Y 4d": {"electrons_per_atom": 1.8, "centre_eV": null, "lower_mark_eV": null, "upper_mark_eV": -1.3}, "Sc 3d": {"electrons_per_atom": 1.6, "centre_eV": null, "lower_mark_eV": null, "upper_mark_eV": -1.3}, "Se 4p": {"electrons_per_atom": 4.7, "centre_eV": -2.26, "lower_mark_eV": -3.7, "upper_mark_eV": -1.0}}, "shares_within_0.3_eV_of_the_valence_band_top_percent": {"Se 4p": 93, "Sc 3d": 3, "Y 4d": 2, "the rest": 2}, "shares_within_0.3_eV_of_the_conduction_band_bottom_percent": {"Sc 3d": 58, "Y 4d": 33, "Se 4p": 6, "the rest": 4}, "shares_of_the_highest_filled_state_percent": {"Se 4p": 97, "Y 4d": 1, "the rest": 2}, "shares_of_the_lowest_empty_state_percent": {"Sc 3d": 56, "Y 4d": 37, "Se 4p": 3, "the rest": 4}}, "structure": {"cell": {"a": 6.822, "b": 12.063, "c": 6.68, "beta": 109.79}, "sites": [["Y", "4g", 0, 0.3318, 0], ["Sc", "2a", 0, 0, 0], ["Sc", "2d", 0, 0.5, 0.5], ["Se", "4i", 0.25, 0, 0.743], ["Se", "8j", 0.244, 0.156, 0.2535]], "relaxed_in": "r²SCAN+rVV10", "starting_structure": "a calculated one from the Alexandria database"}, "ground_state": {"method": "r²SCAN+rVV10", "program": "our DFT code", "energy_above_hull_meV_per_atom": 25, "magnetic_order": "none"}, "notes_on_the_results": {"notes": ["Part of Y 4d lies far down, among the s bands, which pull its lower mark down to −11.4 eV, and can pull its centre too, which comes out at −3.28 eV, so neither is given as a value.", "Part of Sc 3d lies far down, among the s bands, which pull its lower mark down to −7.9 eV, and can pull its centre too, which comes out at −2.51 eV, so neither is given as a value.", "The remaining notes are on the crystal's structure and ground state.", "At its size, the gap in r²SCAN+rVV10 is typically 20 to 40% too narrow, by our tests, and can be under half the real one."]}, "run_times": {"this_property": ["Our DFT code, r²SCAN+rVV10 single point with density of states (10 atoms, 5×5×5 k-mesh, 900-point k-mesh for the density of states): 38 s on 16 vCPUs (AMD EPYC)."]}}